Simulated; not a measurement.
{"formula": "Ba2TaO3N", "space_group": "Immm", "property": "band gap under pressure", "method": {"name": "r²SCAN, from cells of slightly less and more volume with the shape and atoms relaxed, at 0 K", "program": "dft", "known_error": "In our tests of r²SCAN on nine mostly stiff crystals without moments, the gap's dE/d ln V was on average 1.0 eV from the measured one and its dE/dP 7 meV per GPa, though a soft crystal's error per GPa can be many times that."}, "notes": ["The slopes leave out spin–orbit coupling, which can change them.", "The remaining notes are on the crystal's structure and ground state.", "The gap in r²SCAN is typically 20 to 30% too narrow, by our tests."], "caution": "Some of these results are doubtful; see the notes after them.", "values": {"gap_slope_with_pressure_meV_per_GPa": -8.1, "gap_slope_with_log_volume_eV": 0.98, "least_direct_gap_slope_with_log_volume_eV": 0.98, "hydrostatic_bulk_modulus_GPa": 121}, "structure": {"cell": {"a": 4.08, "b": 4.122, "c": 13.5}, "sites": [["Ba", "4i", 0, 0, 0.3541], ["Ta", "2a", 0, 0, 0], ["O", "2b", 0, 0.5, 0.5], ["O", "4i", 0, 0, 0.1504], ["N", "2d", 0.5, 0, 0.5]], "relaxed_in": "r²SCAN", "starting_structure": "a calculated one, made by putting other elements into a structure from the Materials Project or the Crystallography Open Database and relaxing it with the learned potential PET-OMat"}, "ground_state": {"method": "r²SCAN", "program": "dft", "energy_above_hull_meV_per_atom": 42, "band_gap_eV": 1.14, "band_gap_with_spin_orbit_eV": 1.12, "magnetic_order": "none"}, "notes_on_the_results": {"notes": ["With 2% less and more volume (steps of 0.02 in ln V), and the shape and atoms relaxed, the pressure changes by +2.60 and −2.25 GPa, which is a bulk modulus of 121 GPa. Each 1% of volume changes a by 0.26%, b by 0.26% and c by 0.47%.", "The r²SCAN gap changes by −22 meV when squeezed and by +17 meV when stretched, so dE/d ln V is 0.98 eV and dE/dP is −8.1 meV per GPa.", "The gap stays direct, so the least direct gap has nearly the same slope.", "A slope of under 1 eV in the volume is within the method's error, so even its sign is unsure.", "The remaining notes are on the crystal's structure and ground state.", "The crystal lies 42 meV per atom above another structure of this formula, one from OQMD in space group Cmcm."]}, "run_times": {"this_property": ["r²SCAN relaxation in a fixed cell, 5 runs (7 atoms, 336 k-points): from 9 s (1 step) to 15 s (5 steps) on 16 vCPUs (Intel Xeon), summing to 55 s.", "r²SCAN relaxation in a fixed cell (7 atoms, 336 k-points, 4 steps): 55 s on 4 vCPUs (Intel Xeon).", "r²SCAN single point with band energies, 3 runs (7 atoms, bands at 60 k-points): from 9 s (120 k-points) to 16 s (72 k-points) on 4 vCPUs (Intel Xeon), summing to 35 s.", "Together these used 21 vCPU-minutes."]}}